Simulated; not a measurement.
{"molecule": "NHCl2", "what": "The cross section and rate for the ionisation of dichloroamine by electrons, with its polarisability, in the gas", "formula": "HCl2N", "about": "Each species is calculated as one molecule in vacuum, in its lowest form found. Molecules are chosen to fill series, and some have never been made.", "series": ["The ions of MHCl2, in the gas", "The ions of NCl2X, in the gas", "The ions of NHX2, in the gas", "The ions of NH₃₋ₙClₙ, in the gas", "The ions of NHClₙ, in the gas"], "method": {"structure": "The lowest form found of the neutral, a singlet, from starts that the learned potential OrbMol-v2 proposed. It was relaxed in ωB97X-D3(BJ), in PySCF.", "cross_section": "The binary-encounter-Bethe (BEB) model of Kim and Rudd (Phys. Rev. A 50, 3954), a formula with no fitted constant, on the binding and kinetic energies of Hartree–Fock orbitals from PySCF 2.15.1. Those are in def2-TZVP. The level with the largest share (96%) of the orbital that ωB97X-D3(BJ)'s ion lacks is moved to ωB97M-V's vertical ionisation energy, as is any that lies above that, and the others keep Hartree–Fock's energies, which are often too deep. The rates depend strongly on those levels, so they're rougher than the peak. It's the total over all the ions that a collision gives, but leaves out excitation followed by autoionisation. Orbitals of like energies are listed together. Atoms beyond Ne have that basis uncontracted, and SBKJC core potentials, after Huo and Kim (Chem. Phys. Lett. 319, 576). Ionisation from those cores is left out.", "on_G₀W₀'s_levels": "The same sum, on ωB97X-D3(BJ)'s orbitals in that basis, with their binding energies from PySCF's G₀W₀ (density-fitted, by analytic continuation), and with no level moved. Each estimates a band of the photoelectron spectrum, without spin–orbit coupling, though beyond about 20 eV a real band often breaks up into satellites. Levels that DFT puts deeper than 40 eV only keep DFT's energies, and are marked so. A level's make-up is Löwdin's, in the free atoms' orbitals.", "dipole_and_polarisability": "ωB97M-V without its VV10 term, in PySCF, with all electrons in x2c-TZVPPall and diffuse functions. The polarisability is the electronic part alone, from the dipole in small static fields."}, "checks_against_measurements": ["On 13 measured peak cross sections of main-group molecules (etchants, CO2 and halides of Si, Ga, Ge and Sn), BEB on Hartree–Fock's levels is off by a mean of 1.54 Å² (20.6%), and it misses the limits that were set beforehand (20% in values, 50% in their differences, and 85% of those with the right sign). Its mean signed error is -9.8%, and its largest is 3.71 Å². Its differences between related molecules are 38% off, and 10 of the 11 that are clearly not zero have the right sign. On those 13, BEB on G₀W₀'s levels is off by 22.7%, and misses the limits too. On 7 more (alcohols, oxides of nitrogen and C2H2), which are too few to judge, the two are off by 12.5% and 20.6%, or 16.1% and 19.5% with a rough value for SiMe4.", "The rates, and the cross sections away from the peak, aren't checked.", "On 240 measured photoelectron bands up to 20 eV, of 50 small closed-shell molecules with no metal (matched in order), G₀W₀ is off by a mean of 0.24 eV (1.6%) and at most 1.0 eV, which passes the limit of 3% that was set beforehand. On 58 measured first bands of closed shells, many with heavy atoms, G₀W₀ is off by a mean of 0.15 eV (1.3%) and at most 0.5 eV, which passes the limit of 3% that was set beforehand. Radicals' aren't checked.", "On 16 measured polarisabilities (of hydrides, halides, three metallocenes and OsO4), ωB97M-V is off by a mean of 0.31 Å³ (3.6%), which passes the limit of 6% that was set beforehand, as do its trends. Its mean signed error is -2.2%, and its largest is 0.93 Å³. Its differences between related molecules are 11% off, and 23 of the 23 that are clearly not zero have the right sign."], "vertical_ionisation_energy_eV": {"ωB97M-V": 10.34, "PBE0-D3(BJ)": 10.19, "r²SCAN-D4": 10.03, "B2GP-PLYP-D3(BJ)": 10.33, "CCSD(T)": 10.4}, "Hartree–Fock_orbitals_[binding_eV,kinetic_eV,electrons]": [[11.3, 37.5, 2, "moved to the ionisation energy"], [12.4, 26.5, 2], [13.2, 25.7, 4], [16.4, 31.0, 2], [17.0, 31.7, 2], [19.0, 34.0, 2], [26.6, 32.5, 2], [30.3, 17.0, 2], [35.5, 34.6, 2], [427.1, 602.3, 2]], "BEB_cross_section_Å²": {"12 eV": 0.186, "15 eV": 1.02, "20 eV": 2.81, "30 eV": 5.46, "50 eV": 7.73, "70 eV": 8.24, "100 eV": 8.04, "200 eV": 6.36, "500 eV": 3.71, "1000 eV": 2.24}, "its_peak": {"eV": 75, "Å²": 8.26}, "BEB_rate_coefficient_for_Maxwellian_electrons_m³_per_s": {"kT = 2 eV": {"value": 1.5e-16, "with_the_methods'_highest_and_lowest_ionisation_energies": [1.4e-16, 1.7e-16]}, "kT = 3 eV": {"value": 1.4e-15, "with_the_methods'_highest_and_lowest_ionisation_energies": [1.3e-15, 1.5e-15]}, "kT = 5 eV": {"value": 9.8e-15, "with_the_methods'_highest_and_lowest_ionisation_energies": [9.7e-15, 1e-14]}, "kT = 10 eV": {"value": 5.4e-14, "with_the_methods'_highest_and_lowest_ionisation_energies": [5.4e-14, 5.6e-14]}}, "on_G₀W₀'s_levels": {"G₀W₀_levels_[binding_eV,kinetic_eV,electrons,make-up]": [[10.5, 39.7, 2, "57% Cl 3p, 36% N 2p"], [11.9, 26.5, 2, "100% Cl 3p"], [12.6, 25.8, 4, "96% Cl 3p"], [15.0, 30.7, 2, "52% Cl 3p, 42% N 2p"], [16.4, 32.7, 2, "55% Cl 3p, 33% N 2p"], [17.7, 33.7, 2, "47% N 2p, 30% Cl 3p"], [23.5, 33.3, 2, "54% Cl 3s"], [26.3, 17.5, 2, "82% Cl 3s"], [30.7, 34.8, 2, "44% N 2s, 34% Cl 3s"], [395.4, 601.6, 2, "100% N 1s", "DFT's"]], "BEB_cross_section_Å²": {"12 eV": 0.162, "15 eV": 1.18, "20 eV": 3.22, "30 eV": 6.1, "50 eV": 8.52, "70 eV": 9.0, "100 eV": 8.72, "200 eV": 6.85, "500 eV": 3.98, "1000 eV": 2.39}, "its_peak": {"eV": 73, "Å²": 9.01}, "BEB_rate_coefficient_for_Maxwellian_electrons_m³_per_s": {"kT = 2 eV": 1.7e-16, "kT = 3 eV": 1.6e-15, "kT = 5 eV": 1.1e-14, "kT = 10 eV": 6.1e-14}, "agreement": "Its first level, at 10.51 eV, is 2% above ωB97M-V's vertical ionisation energy. Its peak is 9% above that on Hartree–Fock's levels, and its rate at kT = 3 eV is 14% above theirs."}, "in_ωB97M-V": {"dipole_moment_D": 1.35, "mean_polarisability_Å³": 6.18}, "atoms_in_ωB97X-D3(BJ)_Å": "N 0.000 0.000 0.000; H 0.829 -0.490 -0.331; Cl 0.515 1.651 0.082; Cl -0.236 -0.636 1.593", "run_times": ["ωB97X-D3(BJ) relaxations of a neutral species, with its vibrations, and its single points in four functionals and with spin–orbit coupling, and its ions at that structure, its Hartree–Fock orbitals and its dipole in small fields, in PySCF (4 atoms): 55 s on 4 vCPUs (AMD EPYC).", "ωB97X-D3(BJ) single points of a neutral and its cation, with the neutral's Hartree–Fock orbitals and G0W0 levels, in PySCF (4 atoms): 24 s on 4 vCPUs (AMD EPYC)."]}